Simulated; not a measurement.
{"formula": "CaMgZnF6", "space_group": "P-31c", "property": "phonon spectrum", "method": {"name": "harmonic phonons by finite displacements in r²SCAN", "program": "The DFT code for the forces and phonopy 4.13 for the interpolation, with our own scripts for the force constants and sums", "known_error": "In our tests of r²SCAN on insulators without moments, the highest optical frequency at Γ, without any longitudinal shift, was typically 1.3% from the measured one (91 crystals) and the entropy at 298 K 1.2% (62), with nine in ten within about 6 and 4%, but one soft polar mode was 30% too low."}, "notes": ["The force constants are from frozen waves at 4 distinct wavevectors, on a superlattice that is at least 10 Å across.", "The LO–TO splitting is from Born charges and ε∞ found by perturbation theory with r²SCAN.", "The optical frequencies at Γ are without the shift of the longitudinal modes.", "The sums over the modes are given whether or not the crystal survives to each temperature, and leave out anharmonicity and thermal expansion.", "An instability between the calculated wavevectors could be missed, as could a weak one to a uniform strain.", "The Debye temperature is that of a Debye spectrum with the same mean frequency, and can lie far from the usual one, which rests on the sound waves.", "The dispersion's lines are in the reciprocal axes of the conventional cell, and run from Γ up to the wave that doubles the primitive cell. A point with * is interpolated, which is least sure for the lowest branches, and can make a real mode imaginary. At ζ = 0 the longitudinal modes have their shift for that direction.", "The remaining notes are on the crystal's structure and ground state.", "The gap of a halide in r²SCAN is typically 25 to 35% too narrow, by our tests."], "structure": {"cell": {"a": 5.21, "c": 9.728}, "sites": [["Ca", "2b", 0, 0, 0], ["Mg", "2c", "1/3", "2/3", 0.25], ["Zn", "2d", "2/3", "1/3", 0.25], ["F", "12i", 0.0066, 0.3568, 0.1385]], "relaxed_in": "r²SCAN", "starting_structure": "a calculated one from the Alexandria database"}, "values": {"has_imaginary_modes": false, "highest_frequency_cm-1": 550, "optical_frequencies_at_gamma_cm-1": [97, 97, 109, 124, 124, 128, 151, 156, 156, 158, 179, 179, 192, 192, 216, 216, 222, 223, 223, 241, 246, 258, 276, 276, 280, 280, 296, 296, 304, 304, 310, 326, 326, 336, 336, 350, 365, 383, 383, 384, 384, 397, 405, 423, 454, 454, 455, 455, 459, 487, 527], "highest_longitudinal_frequency_at_gamma_cm-1": 550, "frequencies_at_zone_boundary_cm-1": {"M": [57, 75, 81, 97, 109, 124, 125, 131, 135, 148, 151, 152, 156, 159, 163, 184, 187, 203, 205, 205, 227, 236, 239, 243, 253, 260, 278, 281, 283, 287, 299, 310, 317, 322, 341, 341, 348, 353, 353, 355, 385, 390, 397, 400, 430, 432, 432, 444, 453, 454, 459, 472, 501, 520], "A": [61, 61, 61, 61, 80, 80, 142, 142, 142, 142, 149, 149, 192, 192, 192, 192, 194, 194, 215, 215, 215, 215, 236, 236, 279, 279, 279, 279, 299, 299, 299, 299, 300, 300, 331, 331, 331, 331, 369, 369, 384, 384, 384, 384, 402, 402, 455, 455, 455, 455, 472, 472, 536, 536], "L": [79, 79, 88, 88, 106, 106, 132, 132, 140, 140, 150, 150, 164, 164, 176, 176, 188, 188, 199, 199, 233, 233, 235, 235, 272, 272, 277, 277, 296, 296, 301, 301, 313, 313, 340, 340, 348, 348, 354, 354, 382, 382, 410, 410, 424, 424, 438, 438, 456, 456, 466, 466, 510, 510]}, "dispersion_cm-1": {"(ζ, 0, 0)": {"ζ = 0": [0, 0, 0, 97, 97, 109, 124, 124, 128, 151, 156, 156, 158, 179, 180, 192, 216, 216, 220, 222, 223, 226, 241, 246, 258, 276, 276, 280, 280, 296, 296, 304, 310, 320, 326, 326, 336, 338, 350, 365, 383, 383, 384, 397, 405, 423, 435, 454, 455, 455, 459, 487, 527, 550], "ζ = 1/4*": [48, 68, 80, 92, 102, 110, 127, 127, 129, 137, 148, 158, 158, 168, 177, 189, 189, 200, 206, 222, 226, 227, 242, 246, 270, 277, 279, 281, 290, 296, 298, 303, 305, 317, 323, 328, 338, 343, 355, 367, 378, 389, 390, 406, 420, 425, 430, 451, 454, 457, 463, 486, 496, 540], "ζ = 1/2": [57, 75, 81, 97, 109, 124, 125, 131, 135, 148, 151, 152, 156, 159, 163, 184, 187, 203, 205, 205, 227, 236, 239, 243, 253, 260, 278, 281, 283, 287, 299, 310, 317, 322, 341, 341, 348, 353, 353, 355, 385, 390, 397, 400, 430, 432, 432, 444, 453, 454, 459, 472, 501, 520]}, "(ζ, ζ, 0)": {"ζ = 0": [0, 0, 0, 97, 97, 109, 124, 124, 128, 151, 156, 156, 158, 179, 180, 192, 216, 216, 220, 222, 223, 226, 241, 246, 258, 276, 276, 280, 280, 296, 296, 304, 310, 320, 326, 326, 336, 338, 350, 365, 383, 383, 384, 397, 405, 423, 435, 454, 455, 455, 459, 487, 527, 550], "ζ = 1/3*": [87, 87, 103, 103, 107, 107, 115, 115, 122, 122, 133, 142, 166, 174, 174, 190, 190, 199, 199, 207, 238, 238, 243, 246, 256, 262, 269, 269, 287, 287, 294, 323, 323, 333, 333, 334, 344, 348, 348, 366, 387, 387, 392, 418, 418, 422, 441, 441, 447, 447, 476, 490, 490, 509], "ζ = 1/2": [57, 75, 81, 97, 109, 124, 125, 131, 135, 148, 151, 152, 156, 159, 163, 184, 187, 203, 205, 205, 227, 236, 239, 243, 253, 260, 278, 281, 283, 287, 299, 310, 317, 322, 341, 341, 348, 353, 353, 355, 385, 390, 397, 400, 430, 432, 432, 444, 453, 454, 459, 472, 501, 520]}, "(0, 0, ζ)": {"ζ = 0": [0, 0, 0, 97, 97, 109, 124, 124, 151, 152, 156, 156, 173, 179, 179, 192, 192, 216, 216, 222, 223, 223, 241, 246, 258, 276, 276, 280, 280, 296, 296, 304, 304, 320, 326, 326, 336, 336, 365, 373, 383, 383, 384, 384, 397, 405, 454, 454, 455, 455, 459, 487, 527, 543], "ζ = 1/4*": [31, 31, 43, 85, 85, 102, 130, 130, 149, 151, 152, 152, 178, 184, 184, 194, 194, 215, 215, 217, 220, 220, 228, 244, 277, 277, 278, 280, 280, 296, 296, 302, 302, 315, 328, 328, 335, 335, 366, 372, 383, 383, 384, 384, 399, 404, 454, 454, 455, 455, 463, 482, 530, 541], "ζ = 1/2": [61, 61, 61, 61, 80, 80, 142, 142, 142, 142, 149, 149, 192, 192, 192, 192, 194, 194, 215, 215, 215, 215, 236, 236, 279, 279, 279, 279, 299, 299, 299, 299, 300, 300, 331, 331, 331, 331, 369, 369, 384, 384, 384, 384, 402, 402, 455, 455, 455, 455, 472, 472, 536, 536]}}, "density_of_states": {"bin_width_cm-1": 40, "percent_of_modes": [0, 4, 7, 12, 10, 9, 9, 11, 11, 8, 7, 9, 3, 1]}, "mean_frequency_cm-1": 277, "mean_frequency_by_element_cm-1": {"Ca": 225, "Mg": 354, "Zn": 194, "F": 286}, "debye_temperature_of_the_mean_frequency_K": 531, "widest_gap_cm-1": 0, "zero_point_energy_meV_per_atom": 51.4, "vibrational_free_energy_meV_per_atom": {"50 K": 51, "100 K": 50, "200 K": 39, "298 K": 19, "600 K": -80, "1000 K": -269}, "vibrational_entropy_J_per_K_mol_atoms": {"50 K": 1.4, "100 K": 5.6, "200 K": 15.2, "298 K": 23.0, "600 K": 38.9, "1000 K": 51.3}, "isochoric_heat_capacity_J_per_K_mol_atoms": {"50 K": 3.3, "100 K": 9.6, "200 K": 17.8, "298 K": 21.1, "600 K": 23.9, "1000 K": 24.6}, "isochoric_specific_heat_at_298_K_J_per_g_K": 0.781, "mean_on_site_force_constant_N_per_m": {"Ca": 141, "Mg": 207, "Zn": 192, "F": 108}, "rms_displacement_along_one_axis_at_298_K_Å": {"Ca": 0.088, "Mg": 0.089, "Zn": 0.09, "F": 0.109}, "rms_displacement_along_one_axis_at_0_K_Å": {"Ca": 0.048, "Mg": 0.052, "Zn": 0.043, "F": 0.063}, "rms_displacement_by_axis_at_298_K_Å": {"Ca": {"c": 0.08, "perpendicular to c": 0.092}, "Mg": {"c": 0.099, "perpendicular to c": 0.083}, "Zn": {"c": 0.104, "perpendicular to c": 0.083}, "F": {"c": 0.115, "perpendicular to c": 0.106}}}, "ground_state": {"method": "r²SCAN", "program": "dft", "energy_above_hull_meV_per_atom": 21, "magnetic_order": "none"}, "notes_on_the_results": {"notes": ["The zone's boundary is listed only where a wave doubles the cell. The softest mode there has 37% of its kinetic energy on Zn, 29% on Ca and 27% on F. Ca moves furthest.", "The spectrum has no gap wider than 6 cm⁻¹."]}, "run_times": {"this_property": ["r²SCAN single point (18 atoms, 96 k-points): 15 s on 4 vCPUs (AMD EPYC).", "r²SCAN single point, 47 runs: from 9 s (18 atoms, 96 k-points) to 22 s (36 atoms, 48 k-points) on 16 vCPUs (AMD EPYC), summing to 12 min.", "r²SCAN DFPT permittivity and Born charges with their ground state (18 atoms, 48 k-points, further k-points of its own for the field's response): 15 s on 16 vCPUs (AMD EPYC).", "phonopy, phonon spectrum and thermal properties from given force constants (18 atoms): 6 s on 4 vCPUs (AMD EPYC).", "phonopy, phonon density of states from given force constants (18 atoms): 4 s on 4 vCPUs (AMD EPYC).", "phonopy, phonon dispersion from given force constants (18 atoms): 2 s on 4 vCPUs (AMD EPYC).", "Together these used 3.4 vCPU-hours."]}}